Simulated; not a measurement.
{"formula": "VNi2", "space_group": "Immm", "property": "optical response and colour of a metal", "method": {"name": "r²SCAN", "program": "dft", "known_error": "In our tests on 21 metals, its reflectance near 633 nm missed the measured one by 4 percentage points in the median, but by 19 to 28 in copper, TiN and AuAl₂, and in an earlier test by 38 in VN."}, "notes": ["The spectrum is that of independent particles, without local fields or spin–orbit coupling. The free electrons' damping isn't calculated, but taken as 0.1 eV. The transitions between bands are smeared by 0.1 eV, and their lifetimes, which would smooth peaks and dips, are left out.", "A reflectance is a flat surface's at normal incidence, and the colour is that of its mirror reflection in daylight. They and ε are means over polarisations. The film is free-standing and has that mean ε, and the sunlight is AM1.5G. The sphere is far smaller than the wavelength, and a value for a range is a mean over photon energy. The dip is the lowest clear local minimum from 390 to 750 nm, and its place is only rough.", "The lowest plasmon is taken as the first energy at which ε₁ rises through zero with an ε₂ under 2, or under 5 if that zero is sharp. The strongest peak of energy loss can lie far higher. Over 8 eV ε₁ often grazes zero, so the plasmon can be many eV wide, and another zero could have counted. Its energy hasn't been tested against measurement."], "structure": {"cell": {"a": 2.501, "b": 3.534, "c": 7.535}, "sites": [["V", "2a", 0, 0, 0], ["Ni", "4i", 0, 0, 0.3318]], "relaxed_in": "r²SCAN", "starting_structure": "a measured one from the Crystallography Open Database"}, "values": {"unscreened_plasma_energy_of_free_electrons_eV": 5.43, "least_unscreened_plasma_energy_over_polarisations_eV": 3.25, "polarisation_of_plasmon_and_onset": "along a", "lowest_plasmon_eV": 13.0, "interband_onset_eV": null, "reflectance_percent": {"450 nm": 68, "550 nm": 64, "633 nm": 59, "650 nm": 59}, "permittivity_at_633_nm": {"ε1": 10, "ε2": 34}, "dip_in_reflectance": {"wavelength_nm": 660, "reflectance_percent": 59}, "interband_ε2": {"0.5 eV": 35, "0.75 eV": 34, "1 eV": 33, "1.25 eV": 35, "1.5 eV": 37, "2 eV": 35, "3 eV": 21, "5 eV": 8.0}, "colour_CIELAB": {"L*": 84, "a*": -2, "b*": -3, "C*": 4}, "sunlight_absorbed_by_an_opaque_piece_percent": 36, "daylight_through_a_10_nm_film_percent": 9, "width_of_hyperbolic_range_eV": 0.0, "absorption_of_a_small_sphere_in_water_um2_per_um3": {"400 to 700 nm": 8.0, "700 to 1350 nm": 3.5}, "mean_interband_ε2_from_800_to_2500_nm": 35}, "ground_state": {"method": "r²SCAN", "program": "dft", "energy_above_hull_meV_per_atom": 0, "magnetic_order": "none"}, "notes_on_the_results": {"notes": ["The free electrons' plasma energy is 5.43 eV (7.0 along a, 5.4 along b and 3.2 along c). The plasmon is given for light polarised along a, where the crystal conducts best. That polarisation's ε₁ first rises through zero at 1.63 eV, but with an ε₂ of 30 that is too damped to count as a plasmon. The lowest zero that is sharp, or has little loss, is the plasmon at 13.00 eV.", "Up to 8 eV, the mean ε₂ of the transitions between bands has local peaks of 42 at 2.3 eV and 4.6 at 7.0 eV. For light polarised along a, the ε₂ of the transitions between bands is already over 1 at 0.3 eV, the lowest energy that is looked at, so no onset is given. A clear window, in which it stays under 1 just above the plasmon, is looked for only where the plasmon lies under 5 eV.", "The absorption of a small sphere of it in water has no strong, clear peak between 0.5 and 5 eV, but rises to 55 μm² per μm³ by 5 eV. The sphere's plasmon needs ε₁ near −3.5 and a small ε₂.", "From 0.48 eV to 1.63 eV, ε₁ is negative for one polarisation and positive for another, and that is the widest of several such stretches. But to count as hyperbolic it has to be larger in size than ε₂ in both, and no such range is 0.05 eV wide. Within that stretch it comes nearest at 0.82 eV, where ε is −43 + 44i along a, −2.8 + 51i along b and 23 + 23i along c."]}, "run_times": {"this_property": ["r²SCAN single point with independent-particle optics (3 atoms, 1,728 k-points, 27 empty bands): 7.6 min on 4 vCPUs (AMD EPYC)."]}}